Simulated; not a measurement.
{"formula": "Zr3Ni2RhZn3", "space_group": "P-62m", "property": "plasma frequency and Fermi velocity", "method": {"name": "r²SCAN", "program": "The DFT code and BoltzTraP2 26.3.1", "known_error": "In our tests on 28 metals, its plasma frequencies missed the measured ones by 13% in the median and were mostly too high, most of all in the magnets Fe and FeSn, at 1.7 and 2.6 times the measured."}, "notes": ["BoltzTraP2 interpolated the bands from 315 irreducible k-points. The sums over the Fermi surface are at 300 K, without spin–orbit coupling. The plasma frequency is Drude's, unscreened. All electrons are taken to have one mean free path λ, which isn't calculated. Correlations that make electrons heavier are left out."], "values": {"plasma_frequency_eV": 3.4, "rms_fermi_velocity_1e5_m_per_s": 3.26, "resistivity_times_mean_free_path_1e-16_ohm_m2": 14.6, "lowest_plasma_frequency_eV": 3.21, "highest_plasma_frequency_eV": 3.76, "resistivity_times_mean_free_path_along_best_axis_1e-16_ohm_m2": 12.3, "resistivity_times_mean_free_path_along_worst_axis_1e-16_ohm_m2": 16.2}, "structure": {"cell": {"a": 7.054, "c": 3.301}, "sites": [["Zr", "3f", 0.3941, 0, 0], ["Ni", "2d", "1/3", "2/3", 0.5], ["Rh", "1a", 0, 0, 0], ["Zn", "3g", 0.7192, 0, 0.5]], "relaxed_in": "r²SCAN", "starting_structure": "a calculated one from the Open Quantum Materials Database"}, "ground_state": {"method": "r²SCAN", "program": "dft", "energy_above_hull_meV_per_atom": 36, "magnetic_order": "none"}, "notes_on_the_results": {"notes": ["The plasma frequency is 3.21 eV in the ab plane and 3.76 along c, with a root mean square of 3.40. On their own k-mesh, these sums have 0.66 states per eV and atom at the Fermi level.", "The resistivity times λ is 16.2 × 10⁻¹⁶ Ω m² in the ab plane and 12.3 along c, with a harmonic mean of 14.6."]}, "run_times": {"this_property": ["r²SCAN single point with band energies (9 atoms, 432 k-points, bands at 64 k-points): 22 s on 4 vCPUs (AMD EPYC).", "r²SCAN single point with band energies, 4 runs (9 atoms, 432 k-points): from 9 s (bands at 154 k-points) to 21 s (bands at 320 k-points) on 16 vCPUs (AMD EPYC), summing to 54 s.", "BoltzTraP2, band interpolation and Boltzmann transport, 3 runs (9 atoms, 7 bands): from 3 s (64 irreducible k-points) to 4 s (315 irreducible k-points) on 4 vCPUs (Intel Xeon), summing to 10 s.", "Together these used 17 vCPU-minutes."]}}